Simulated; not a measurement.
{"formula": "Ba3PBr2", "space_group": "Fddd", "property": "band gap", "method": {"name": "HSE06, without phonons or spin–orbit coupling", "program": "dft", "known_error": "In our tests HSE06 closed several narrow gaps, of up to 0.3 eV, and an optical one of 0.75 eV. A zero can also be false where the real crystal has a lower symmetry."}, "notes": ["The calculation keeps the crystal's symmetry, so it could miss a gap that needs orbitals or charges to order, or atoms to pair."], "structure": {"origin_choice": 2, "cell": {"a": 9.35, "b": 13.181, "c": 27.864}, "sites": [["Ba", "16e", 0.3508, 0.125, 0.125], ["Ba", "32h", 0.1147, 0.3637, 0.2127], ["P", "16g", 0.125, 0.125, 0.0414], ["Br", "16g", 0.125, 0.125, 0.3765], ["Br", "16g", 0.125, 0.125, 0.5442]], "relaxed_in": "r²SCAN+rVV10", "starting_structure": "a calculated one from the Alexandria database"}, "values": {"band_gap_eV": 0.0}, "ground_state": {"method": "r²SCAN+rVV10", "program": "dft", "energy_above_hull_meV_per_atom": 0, "band_gap_eV": 0.0, "magnetic_order": "none"}, "run_times": {"this_property": ["HSE06 single point with band energies (24 atoms, 15 k-points, bands at 7 k-points): 50 s on 32 vCPUs (Intel Xeon)."]}}